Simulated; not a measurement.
{"material": "amorphous Al₇₄P₁₆Si₁₀ oxide", "family": "silicate glasses and oxynitrides", "design": {"base": "Al", "second": "P", "second_percent": 16, "third": "Si", "third_percent": 10, "fourth": null, "fourth_percent": 0, "nitrogen": 0}, "nominal_atomic_percent": {"Al": 27.31, "O": 63.1, "P": 5.9, "Si": 3.69}, "method": "One cell of this glass, which learned potentials quenched from the melt and DFT then relaxed. One cell's values scatter about the glass's. Springs kept the hot anions from pairing. So fast a quench leaves more disorder than a real glass has, and the composition may really crystallise or unmix. VASP then calculated the cells in r²SCAN+rVV10 at one k-point, without spin. A cell counts as relaxed if no force is over 0.15 eV/Å. A learned potential proposes how the ions follow a strain or a field, and directions in which it slides are pinned. That can leave one cell's modulus a fifth too high. The moduli are Voigt's averages, an upper bound. Neighbours are counted within 1.32 times the cation's usual distance to its three nearest anions, and their means are over the cations. The mean bond length averages each kind of bond's median. The formation energy is from the elements' crystals and molecules, whose runs had their own cutoff and k-meshes, with no correction. The electrons' responses are plain r²SCAN's. The spectrum is of independent electrons on a finer mesh, with the empty bands raised by HSE06's shift. Tauc's line is fitted where α is 30,000 to 200,000 per cm, and no gap is given where it ends well below the cells' lowest transitions. The index is at 633 nm, from ε∞ in a finite field, with that spectrum's dispersion.", "check_against_measurements": {"summary": "Against measurements on dense films and bulk glasses of oxides and oxynitrides, this method's mean error, and its root-mean-square error in a change, were: density 1% low and 5% (45 cases); Young's modulus 18% low and 21% (29 cases); index 1% high and 3% (34 cases); dielectric constant κ 3% low and 37% (76 cases); Tauc gap 13% low and 23% (31 cases, and 1 with no value). Over amorphous materials of all sorts, they were 1% high and 2% for 50 bond lengths, and 1% high and 13% for 53 coordination numbers. No formation energy or thermal conductivity was compared.", "properties": {"density": {"bar": "met", "least_change_taken_as_resolved": "12%"}, "Young's modulus": {"bar": "missed, with an error in a change of 21% (23% among films), against a bar of 11% and 64% for predicting no change", "least_change_taken_as_resolved": "26%"}, "refractive index": {"bar": "missed, with an error in a change of 4.1% among films, against a bar of 3.5% and 19% for predicting no change", "least_change_taken_as_resolved": "7%"}, "dielectric constant κ": {"bar": "missed, with an error in a change of 37% (45% among films), against a bar of 15% and 90% for predicting no change", "least_change_taken_as_resolved": "45%"}, "Tauc gap": {"bar": "missed, with an error in a change of 23%, against a bar of 9% and 39% for predicting no change", "least_change_taken_as_resolved": "26%"}, "mean bond length": {"bar": "missed, with an error in a change of 2.7% among films, against a bar of 2% and 22% for predicting no change", "least_change_taken_as_resolved": "4%"}, "mean coordination number": {"bar": "missed, with an error in a change of 13% (15% among films), against a bar of 10% and 69% for predicting no change", "least_change_taken_as_resolved": "17%"}}}, "atoms_in_the_cell": {"Al": 28, "O": 65, "P": 6, "Si": 4}, "density_g_per_cm3": 2.83, "youngs_modulus_gpa": 113.939, "mean_coordination": 4.368, "mean_bond_length_angstrom": 1.747, "formation_energy_ev_per_atom": -3.041, "static_dielectric_constant": 6.35, "refractive_index": 1.591, "tauc_gap_ev": 6.33, "bulk_modulus_gpa": 70.565, "shear_modulus_gpa": 46.283, "electronic_dielectric_constant": 2.5, "hse06_gap_between_levels_at_gamma_ev": 5.965, "failures": [], "structure_from_the_learned_potential": {"cubic_cell_side_angstrom": 10.723, "positions_angstrom": {"Al": [[9.048, 2.298, 2.371], [9.411, 1.265, 10.245], [0.577, 3.432, 1.558], [4.148, 2.744, 4.983], [9.241, 7.911, 1.798], [7.325, 3.071, 5.821], [1.499, 2.328, 5.884], [2.603, 5.24, 3.088], [3.47, 9.497, 1.526], [6.9, 4.695, 2.197], [1.099, 6.767, 1.135], [5.994, 1.903, 2.207], [9.802, 6.856, 9.417], [5.194, 1.484, 8.225], [6.206, 7.83, 1.368], [0.817, 9.269, 2.19], [5.232, 4.673, 7.114], [3.662, 7.442, 6.86], [3.581, 1.567, 0.159], [0.4, 7.034, 4.409], [10.198, 4.068, 4.557], [8.331, 10.387, 1.896], [6.219, 10.632, 0.419], [7.409, 6.966, 7.537], [6.545, 5.824, 9.86], [3.134, 3.031, 8.267], [9.252, 1.198, 5.044], [2.518, 4.886, 5.668]], "O": [[2.075, 8.374, 1.26], [1.653, 2.361, 2.447], [0.761, 3.75, 10.556], [1.193, 5.162, 2.056], [8.052, 0.382, 0.209], [6.824, 6.091, 1.089], [10.057, 2.009, 0.981], [1.402, 10.44, 3.244], [9.842, 5.781, 4.66], [2.833, 0.248, 0.916], [8.97, 0.796, 3.301], [9.066, 2.613, 9.17], [1.978, 6.207, 4.483], [4.875, 5.145, 10.369], [6.82, 1.77, 8.793], [7.755, 6.734, 5.884], [8.132, 6.554, 9.108], [0.32, 7.604, 2.743], [7.46, 2.967, 2.177], [5.952, 7.691, 9.999], [0.319, 1.582, 4.696], [10.043, 3.642, 2.87], [6.06, 5.908, 7.998], [1.006, 1.706, 7.454], [8.95, 3.024, 5.184], [3.346, 3.354, 0.481], [5.687, 7.747, 3.174], [5.018, 1.002, 6.479], [7.198, 4.09, 9.88], [0.991, 9.984, 7.283], [6.805, 8.609, 7.802], [1.761, 6.085, 10.335], [4.371, 7.996, 5.326], [3.802, 9.384, 3.312], [3.397, 4.167, 4.205], [2.094, 4.346, 8.578], [7.355, 1.247, 5.47], [3.806, 5.666, 6.629], [0.036, 8.233, 5.572], [4.858, 3.331, 8.179], [5.308, 3.843, 1.884], [8.529, 7.515, 3.36], [5.27, 1.685, 3.951], [2.713, 1.564, 4.702], [10.116, 7.057, 0.458], [7.609, 3.697, 7.437], [1.977, 7.547, 7.134], [0.932, 4.001, 5.534], [7.707, 8.727, 1.288], [5.106, 9.223, 0.988], [5.67, 3.669, 5.654], [5.884, 9.815, 4.682], [6.677, 0.259, 2.223], [3.692, 5.626, 1.755], [4.352, 8.398, 8.177], [10.588, 5.364, 8.895], [7.417, 5.145, 3.791], [5.683, 10.191, 9.366], [3.025, 3.143, 6.48], [10.279, 8.02, 8.23], [10.419, 0.344, 9.117], [9.933, 9.599, 1.675], [3.555, 1.492, 9.078], [9.633, 0.537, 6.684], [5.281, 1.455, 0.607]], "P": [[4.91, 8.695, 4.088], [7.657, 3.073, 8.854], [4.285, 4.508, 0.865], [0.097, 0.462, 7.658], [5.688, 8.715, 8.849], [1.115, 4.892, 9.616]], "Si": [[0.607, 8.367, 7.073], [8.262, 6.371, 4.424], [5.877, 0.642, 5.139], [1.55, 1.245, 3.576]]}}, "structure_relaxed_by_dft": {"cubic_cell_side_angstrom": 10.71, "positions_angstrom": {"Al": [[9.046, 2.299, 2.378], [9.404, 1.263, 10.243], [0.582, 3.43, 1.555], [4.145, 2.743, 4.976], [9.227, 7.901, 1.789], [7.316, 3.062, 5.821], [1.501, 2.325, 5.882], [2.604, 5.237, 3.085], [3.464, 9.484, 1.517], [6.892, 4.69, 2.19], [1.097, 6.756, 1.126], [5.985, 1.908, 2.203], [9.783, 6.85, 9.399], [5.191, 1.436, 8.234], [6.194, 7.82, 1.354], [0.815, 9.256, 2.184], [5.221, 4.662, 7.111], [3.656, 7.429, 6.842], [3.572, 1.571, 0.161], [0.398, 7.036, 4.4], [10.184, 4.069, 4.558], [8.321, 10.372, 1.901], [6.214, 10.618, 0.422], [7.401, 6.955, 7.53], [6.532, 5.814, 9.845], [3.138, 3.014, 8.249], [9.239, 1.19, 5.046], [2.512, 4.884, 5.659]], "O": [[2.073, 8.361, 1.249], [1.659, 2.36, 2.447], [0.731, 3.763, 10.545], [1.2, 5.158, 2.045], [8.039, 0.384, 0.208], [6.816, 6.084, 1.078], [10.057, 2.004, 0.989], [1.394, 10.415, 3.254], [9.832, 5.782, 4.645], [2.828, 0.256, 0.929], [8.963, 0.792, 3.3], [9.055, 2.616, 9.175], [1.969, 6.201, 4.472], [4.863, 5.143, 10.35], [6.816, 1.767, 8.781], [7.752, 6.735, 5.88], [8.115, 6.542, 9.104], [0.316, 7.591, 2.729], [7.457, 2.966, 2.183], [5.933, 7.691, 9.985], [0.318, 1.583, 4.697], [10.042, 3.646, 2.869], [6.049, 5.899, 7.988], [1.01, 1.704, 7.452], [8.935, 3.017, 5.172], [3.335, 3.356, 0.482], [5.68, 7.733, 3.161], [5.011, 0.981, 6.48], [7.18, 4.082, 9.869], [0.992, 9.975, 7.282], [6.801, 8.601, 7.802], [1.757, 6.076, 10.313], [4.368, 7.971, 5.31], [3.789, 9.353, 3.301], [3.391, 4.161, 4.196], [2.091, 4.321, 8.579], [7.347, 1.238, 5.46], [3.799, 5.655, 6.624], [0.027, 8.239, 5.559], [4.859, 3.309, 8.166], [5.308, 3.837, 1.867], [8.522, 7.527, 3.358], [5.263, 1.684, 3.944], [2.716, 1.558, 4.702], [10.097, 7.038, 0.451], [7.614, 3.689, 7.43], [1.97, 7.535, 7.118], [0.928, 3.996, 5.536], [7.694, 8.718, 1.282], [5.101, 9.221, 0.986], [5.662, 3.664, 5.652], [5.866, 9.793, 4.665], [6.667, 0.263, 2.222], [3.694, 5.619, 1.754], [4.347, 8.392, 8.151], [10.582, 5.369, 8.862], [7.408, 5.148, 3.78], [5.66, 10.189, 9.346], [3.026, 3.144, 6.467], [10.254, 8.019, 8.217], [10.41, 0.349, 9.112], [9.92, 9.588, 1.667], [3.543, 1.482, 9.073], [9.621, 0.538, 6.688], [5.274, 1.457, 0.603]], "P": [[4.901, 8.672, 4.076], [7.648, 3.068, 8.846], [4.281, 4.506, 0.858], [0.1, 0.464, 7.656], [5.673, 8.71, 8.832], [1.109, 4.887, 9.596]], "Si": [[0.602, 8.361, 7.062], [8.255, 6.374, 4.416], [5.866, 0.632, 5.134], [1.55, 1.237, 3.575]]}}, "run_times": ["melt and quench on the learned potential PET-MAD-S 1.6 (with VASP's single points, to correct its pressure), 6 runs (100 to 103 atoms): 5,012 to 8,479 s each on 4 vCPUs (AMD EPYC).", "r²SCAN+rVV10 relaxation in VASP, 6 runs (100 to 103 atoms): 224 to 359 s each on 16 vCPUs (AMD EPYC, Intel Xeon).", "r²SCAN response to a field in VASP, 4 runs (100 to 103 atoms): 802 to 1,110 s each on 16 vCPUs (AMD EPYC).", "r²SCAN+rVV10 force constants in VASP, 4 runs (100 to 103 atoms): 434 to 740 s each on 16 vCPUs (AMD EPYC, Intel Xeon).", "r²SCAN+rVV10 elastic constants in VASP, 6 runs (100 to 103 atoms): 522 to 833 s each on 16 vCPUs (AMD EPYC, Intel Xeon).", "HSE06 levels in VASP, 4 runs (100 to 103 atoms): 85 to 148 s each on 16 vCPUs (AMD EPYC, Intel Xeon).", "r²SCAN optical spectrum in VASP, 4 runs (100 to 103 atoms): 532 to 639 s each on 16 vCPUs (AMD EPYC, Intel Xeon)."]}